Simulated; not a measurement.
{"material": "P-1 HfZrO₄(101) [baddeleyite (-101)] on P4₂/n Ag₄SiO₄(111)", "family": "junctions of semiconductors and insulators", "design": {"substrate": "Ag4SiO4", "film": "HfZrO4", "fit": 1}, "method": "One abrupt interface between two stoichiometric slabs in vacuum, at 0 K, with the film strained to the substrate. Indices are on the axes of each space group's standard setting. Each crystal was relaxed beforehand in r²SCAN+rVV10 in VASP. The learned potential PET-MAD ranked its faces and endings, and with D3 chose the arrangement, and but for magnetic metals and some other magnets set the film's thinning and inner displacements and each slab's far face, which DFT holds as they are. r²SCAN+rVV10 in our DFT code (PAW, 480 eV, dipole correction) relaxed up to 6 Å on each side of the interface, and the same atoms of each slab alone, for up to three pairs of endings. The values are those of the pair with the highest work of separation less the cost of its two cuts, which is the potential's less what the bare slabs gain in DFT. Band edges are those of the unstrained bulk crystals in HSE06, plus any spin–orbit shift from r²SCAN in VASP, lined up by the atoms' potentials in each slab's middle, and followed to the interface along any field there.", "check_against_measurements": {"summary": "The valence offsets were compared with published measurements on 103 pairs, whatever face was measured, and the conduction offsets on 40, many of them derived from measured gaps. They were 0.91 and 0.93 eV off (root mean square). Half of the valence offsets were within 0.38 eV, but 19 missed by over 1 eV, and the worst by 3.9 eV. Sorted afterwards, those with a face that is said to be made neutral by a partly filled plane, or with a warning of a field, did no better than predicting no change, and those with a gap of over 6 eV were about 1.2 eV off. The work and the dipole are unchecked. About a fifth of the library was added after this comparison: most of its magnets, ordered alloys and semimetals, every crystal of over 24 atoms, and those with Pr, Nd or a noble gas.", "properties": {"valence offset": {"bar": "missed, with a mean error in a change of 0.92 eV, against a bar of 0.35 and 1.76 for predicting no change", "least_change_taken_as_resolved": "0.95 eV"}, "conduction offset": {"bar": "missed, with a mean error in a change of 0.70 eV, against a bar of 0.35 and 1.42 for predicting no change", "least_change_taken_as_resolved": "0.95 eV"}}}, "warnings": ["Under this face, HfZrO₄'s ordered cell has planes with unlike shares of Hf and Zr, where a random alloy's are alike. So its bare levels and the values belong to this ordering and ending, and needn't be the alloy's.", "HfZrO₄ is a small ordered cell, which stands for a crystal whose mixed atoms are usually disordered. Its gap and band edges may differ from a random one's by a few tenths of an eV.", "Nothing tests how far the two crystals would react in time, or whether this interface could be grown. Other faces, endings or oxygen contents can give very different values."], "caution": "Some of these results are doubtful; see the notes after them.", "substrate": {"formula": "Ag4SiO4", "space_group": "P4_2/n", "lattice_lengths_A": [7.396, 7.396, 4.676], "face": "(111)", "cells_in_the_ending": 1, "outer_planes_before_relaxing": "O, AgO at 0.6 Å, AgSiO at 1.0 Å, AgO at 1.4 Å", "on_the_relaxed_bare_face": "each element's outermost atom lies at a depth of 0.0 Å for O, 0.4 Å for Ag and 0.9 Å for Si", "hse06_gap_eV": 1.8, "r2scan_rvv10_gap_without_spin_orbit_coupling_eV": 0.93, "spin_orbit_coupling_included": true, "bare_ionisation_energy_eV": 6.45, "bare_electron_affinity_eV": 4.66}, "film": {"formula": "HfZrO4", "space_group": "P-1", "lattice_lengths_A": [5.118, 5.194, 5.295], "face": "(101)", "cells_in_the_ending": 1, "outer_planes_before_relaxing": "O, ZrO at 0.7 Å, ZrO at 1.1 Å, O₂ at 1.9 Å (the cut goes through a plane of O₂, and leaves it partly filled, with O)", "on_the_relaxed_bare_face": "each element's outermost atom lies at a depth of 0.0 Å for O, 0.9 Å for Zr and 2.3 Å for Hf", "note": "The lattice lengths are the unstrained crystal's, and the bare levels the strained film's.", "hse06_gap_eV": 5.37, "r2scan_rvv10_gap_without_spin_orbit_coupling_eV": 4.29, "spin_orbit_coupling_included": true, "bare_ionisation_energy_eV": 6.86, "bare_electron_affinity_eV": 1.49}, "fit": "2 cells of HfZrO₄(101) on 1 of Ag₄SiO₄(111), with [11-1] along [01-1], in 73.4 Å² and 246 atoms; the film is strained by +4.1% and +0.7% in the plane and −2.5% along its normal", "values": {"valence_offset_eV": -1.87, "conduction_offset_eV": 1.7, "work_of_separation_J_per_m2": 1.44, "shortest_distance_across_A": 2.04, "interface_dipole_eV": -1.47, "alignment": "straddling (type I), with the lower conduction edge in Ag₄SiO₄ and the higher valence edge in Ag₄SiO₄"}, "standard_errors": {}, "definitions": {"valence_offset_eV": "The film's valence edge less the substrate's.", "conduction_offset_eV": "The film's conduction edge less the substrate's.", "work_of_separation_J_per_m2": "The energy to part the interface into two relaxed slabs, with the film still strained.", "shortest_distance_across_A": "The shortest distance between an atom of the substrate and one of the film.", "interface_dipole_eV": "How far joining raises the film's levels against the substrate's, from where a common vacuum level puts them."}, "search": ["the learned potential PET-MAD, with D3's dispersion, relaxed 64 placings of 2 pairs of endings, and has a work of separation of 1.48 J/m² for this one", "Ag₄SiO₄ ends, before relaxing and in one cell of its face, in O, AgO at 0.6 Å, AgSiO at 1.0 Å, AgO at 1.4 Å", "HfZrO₄ ends, before relaxing and in one cell of its face, in O, ZrO at 0.7 Å, ZrO at 1.1 Å, O₂ at 1.9 Å (the cut goes through a plane of O₂, and leaves it partly filled, with O)", "HfZrO₄'s indices are on its ordered cell's axes, and its (101) is the (-101) face of its parent baddeleyite"], "other_endings": ["in the same DFT with HfZrO₄ ending in O, HfO at 0.7 Å, HfO at 1.1 Å, O₂ at 1.9 Å (the cut goes through a plane of O₂, and leaves it partly filled, with O), which ranks 0.11 J/m² behind: valence offset −0.74 eV, conduction offset +2.83 eV, dipole −0.32 eV and work of separation 1.41 J/m², with a bare ionisation energy of 6.88 eV for HfZrO₄ and O–Ag nearest across (its joined cell's furthest atom, of O, moved 1.10 Å; less sure, for a rearranged bare slab)"], "bonding": "shortest distance across 2.04 Å (Zr–O, the film's atom first); contacts within 1.17 times their covalent radii and 0.7 Å of both atoms' shortest: Zr–O 4.1 per nm² at 2.04–2.12 Å, O–Ag 5.5 per nm² at 2.13–2.27 Å", "structure": {"cell_A": [[8.75, 0.0, 0.0], [-2.499, 8.386, 0.0], [0.0, 0.0, 57.6]], "symbols": "O Ag O O Ag Si O Ag Ag Ag Ag O Si Ag O O Ag O O Ag O O Ag Si O Ag Ag Ag Ag O Si Ag O O Ag O O Ag O O Ag Si O Ag Ag Ag Ag O Si Ag O O Ag O O Ag O O Ag Si O Ag Ag Ag Ag O Si Ag O O Ag O O Ag O O Ag Si O Ag Ag Ag Ag O Si Ag O O Ag O O Ag O O Ag Si O Ag Ag Ag Ag O Si Ag O O Ag O O Ag O O Ag Si O Ag Ag Ag Ag O Si Ag O O Ag O O Hf O O Hf O O Zr O O Zr O O Hf O O Hf O O Zr O O Zr O O Hf O O Hf O O Zr O O Zr O O Hf O O Hf O O Zr O O Zr O O Hf O O Hf O O Zr O O Zr O O Hf O O Hf O O Zr O O Zr O O Hf O O Hf O O Zr O O Zr O O Hf O O Hf O O Zr O O Zr O O Hf O O Hf O O Zr O O Zr O O Hf O O Hf O O Zr O O Zr O", "substrate_atoms": 126, "positions_from_the_learned_potential_A": [[5.31, 0.78, 6.99], [3.44, 0.18, 7.43], [7.31, 2.5, 7.6], [4.78, 3.38, 7.6], [0.13, 1.17, 7.83], [5.73, 2.07, 7.87], [-0.98, 8.0, 7.96], [2.67, 2.81, 8.08], [5.3, 5.15, 8.63], [-0.76, 4.13, 8.71], [2.08, 6.8, 9.3], [5.64, 1.65, 9.49], [-1.17, 7.32, 9.46], [4.44, 8.33, 9.76], [-0.21, 5.98, 9.55], [6.02, 6.89, 9.67], [3.79, 0.92, 10.3], [2.54, 3.1, 10.28], [1.82, 0.02, 10.58], [0.64, 2.37, 10.8], [4.68, 4.58, 11.03], [2.21, 5.55, 11.18], [6.28, 3.21, 11.26], [3.11, 4.21, 11.33], [7.61, 1.56, 11.57], [-0.22, 5.24, 11.64], [2.69, 7.34, 12.19], [5.46, 6.19, 12.17], [-0.36, 8.21, 12.69], [3.04, 3.58, 12.84], [7.5, 0.93, 13.07], [4.32, 1.89, 13.15], [5.91, 7.97, 13.2], [5.94, 0.55, 13.4], [1.3, 2.72, 13.68], [0.06, 4.94, 13.76], [8.06, 2.05, 14.12], [6.82, 4.27, 14.2], [2.18, 6.44, 14.48], [-0.29, 7.41, 14.68], [3.8, 5.1, 14.73], [0.62, 6.06, 14.81], [5.08, 3.41, 15.04], [5.98, 7.17, 15.19], [2.66, 0.85, 15.65], [2.97, 8.0, 15.72], [-0.36, 1.69, 16.18], [0.54, 5.44, 16.33], [5.0, 2.8, 16.56], [1.82, 3.75, 16.64], [5.91, 1.44, 16.69], [3.44, 2.42, 16.89], [-1.2, 4.59, 17.17], [6.31, 6.8, 17.25], [5.56, 3.92, 17.61], [4.32, 6.13, 17.69], [-0.32, 8.3, 17.97], [8.46, 0.89, 18.17], [1.3, 6.97, 18.21], [-1.88, 7.92, 18.3], [2.58, 5.27, 18.53], [5.98, 0.65, 18.67], [0.16, 2.72, 19.14], [2.97, 1.48, 19.2], [5.89, 3.55, 19.67], [-1.96, 7.31, 19.81], [2.5, 4.66, 20.04], [-0.68, 5.62, 20.13], [3.41, 3.31, 20.18], [0.94, 4.28, 20.37], [5.05, 6.45, 20.65], [6.31, 0.28, 20.73], [3.07, 5.78, 21.09], [1.82, 8.0, 21.17], [-0.32, 1.78, 21.45], [5.96, 2.75, 21.65], [1.3, 0.44, 21.7], [6.87, 1.4, 21.78], [0.08, 7.14, 22.01], [3.49, 2.51, 22.16], [6.41, 4.58, 22.63], [0.47, 3.34, 22.69], [3.39, 5.41, 23.15], [6.8, 0.78, 23.3], [-0.0, 6.52, 23.53], [5.57, 7.48, 23.61], [0.91, 5.17, 23.66], [-1.56, 6.14, 23.86], [2.55, 8.31, 24.14], [3.81, 2.14, 24.22], [0.57, 7.64, 24.58], [1.82, 1.47, 24.66], [5.93, 3.64, 24.94], [3.46, 4.61, 25.14], [7.56, 2.31, 25.19], [4.38, 3.26, 25.27], [0.08, 0.61, 25.5], [0.99, 4.37, 25.65], [3.94, 6.37, 26.2], [6.74, 5.2, 26.15], [1.0, 7.28, 26.65], [4.27, 2.63, 26.75], [-2.47, 8.37, 27.01], [5.62, 0.95, 27.06], [-1.51, 7.04, 27.05], [4.74, 7.95, 27.36], [2.48, 1.71, 27.4], [1.28, 4.1, 27.81], [0.6, 1.03, 28.13], [-0.61, 3.35, 28.37], [3.47, 5.46, 28.6], [1.13, 6.64, 28.68], [5.16, 4.19, 28.41], [1.89, 5.23, 28.84], [6.35, 2.45, 28.88], [-1.2, 6.49, 29.09], [0.81, 7.96, 30.68], [4.77, 6.96, 29.62], [0.64, 0.77, 30.3], [1.62, 4.61, 30.38], [5.58, 1.69, 30.19], [2.74, 2.63, 29.96], [6.93, 0.68, 30.51], [4.26, 1.13, 29.39], [6.54, 4.76, 30.89], [5.21, 3.17, 30.99], [3.79, 6.4, 50.61], [2.15, 7.27, 49.79], [-0.1, 7.56, 50.08], [4.14, 0.94, 49.8], [2.02, 1.09, 49.65], [3.11, 7.37, 48.13], [1.22, 5.61, 49.13], [-0.74, 6.51, 48.36], [0.79, 0.25, 48.22], [2.67, 2.26, 48.08], [7.38, 0.09, 47.7], [5.54, 1.08, 46.88], [0.49, 7.89, 47.23], [1.71, 1.06, 46.37], [2.55, 5.6, 46.25], [4.48, 7.32, 45.95], [2.18, 7.78, 46.02], [3.43, 1.1, 45.31], [-1.58, 8.11, 45.09], [2.03, 4.57, 44.46], [1.02, 6.66, 44.32], [5.52, 0.13, 44.13], [4.5, 2.22, 43.99], [2.49, 2.88, 43.35], [3.1, 5.7, 43.14], [1.89, 7.44, 42.54], [-0.4, 7.83, 42.39], [4.01, 1.15, 42.19], [1.72, 1.54, 42.04], [3.64, 7.48, 41.44], [1.12, 6.11, 41.22], [-0.89, 6.76, 40.59], [0.6, 0.47, 40.45], [2.6, 2.32, 40.26], [7.21, 0.22, 40.12], [5.2, 0.88, 39.48], [0.18, 7.89, 39.27], [1.47, 1.25, 38.67], [2.31, 5.83, 38.52], [4.22, 7.54, 38.32], [1.93, 7.92, 38.17], [3.22, 1.29, 37.57], [-1.8, 8.3, 37.35], [1.81, 4.74, 36.72], [0.77, 6.87, 36.57], [5.29, 0.32, 36.39], [4.28, 2.41, 36.26], [5.4, 7.24, 35.63], [2.78, 5.86, 35.35], [1.61, 7.65, 34.79], [-0.62, 8.1, 34.65], [3.83, 1.36, 34.43], [1.48, 1.79, 34.19], [3.39, 7.71, 33.82], [0.9, 6.44, 33.27], [-1.3, 7.05, 32.93], [3.54, 4.85, 32.77], [2.41, 2.61, 32.54], [6.96, 0.42, 32.54], [4.97, 0.96, 31.84], [0.66, 2.21, 50.61], [7.77, 3.08, 49.79], [5.53, 3.37, 50.08], [-1.48, 5.14, 49.8], [5.14, 5.28, 49.65], [-0.01, 3.18, 48.13], [6.84, 1.42, 49.13], [4.88, 2.32, 48.36], [3.92, 4.45, 48.22], [5.79, 6.45, 48.08], [1.76, 4.28, 47.7], [-0.08, 5.27, 46.88], [6.11, 3.69, 47.23], [4.83, 5.25, 46.37], [8.18, 1.41, 46.25], [1.35, 3.12, 45.95], [-0.95, 3.59, 46.02], [6.56, 5.29, 45.31], [4.04, 3.92, 45.09], [7.65, 0.38, 44.46], [6.64, 2.47, 44.32], [-0.11, 4.32, 44.13], [-1.12, 6.41, 43.99], [5.62, 7.07, 43.35], [-0.03, 1.5, 43.14], [7.52, 3.25, 42.54], [5.23, 3.64, 42.39], [7.14, 5.35, 42.19], [4.85, 5.73, 42.04], [0.52, 3.29, 41.44], [6.75, 1.91, 41.22], [4.73, 2.57, 40.59], [3.72, 4.66, 40.45], [5.72, 6.51, 40.26], [1.58, 4.41, 40.12], [-0.42, 5.07, 39.48], [5.8, 3.69, 39.27], [4.6, 5.44, 38.67], [7.93, 1.64, 38.52], [1.09, 3.34, 38.32], [7.55, 3.73, 38.17], [6.35, 5.48, 37.57], [3.83, 4.11, 37.35], [7.44, 0.57, 36.71], [6.44, 2.66, 36.56], [-0.33, 4.51, 36.38], [-1.36, 6.62, 36.27], [2.26, 3.04, 35.61], [-0.3, 1.68, 35.28], [7.32, 3.48, 34.78], [5.06, 3.85, 34.65], [6.97, 5.58, 34.39], [4.56, 5.92, 34.27], [0.31, 3.6, 33.61], [6.6, 2.26, 33.34], [4.46, 2.76, 32.88], [0.46, 0.65, 32.59], [5.43, 6.83, 32.61], [1.59, 4.68, 32.42], [-0.7, 6.24, 31.21]], "relaxed_positions_A": [[5.31, 0.78, 6.99], [3.44, 0.18, 7.43], [7.31, 2.5, 7.6], [4.78, 3.38, 7.6], [0.13, 1.17, 7.83], [5.73, 2.07, 7.87], [-0.98, 8.0, 7.96], [2.67, 2.81, 8.08], [5.3, 5.15, 8.63], [-0.76, 4.13, 8.71], [2.08, 6.8, 9.3], [5.64, 1.65, 9.49], [-1.17, 7.32, 9.46], [4.44, 8.33, 9.76], [-0.21, 5.98, 9.55], [6.02, 6.89, 9.67], [3.79, 0.92, 10.3], [2.54, 3.1, 10.28], [1.82, 0.02, 10.58], [0.64, 2.37, 10.8], [4.68, 4.58, 11.03], [2.21, 5.55, 11.18], [6.28, 3.21, 11.26], [3.11, 4.21, 11.33], [7.61, 1.56, 11.57], [-0.22, 5.24, 11.64], [2.69, 7.34, 12.19], [5.46, 6.19, 12.17], [-0.36, 8.21, 12.69], [3.04, 3.58, 12.84], [7.5, 0.93, 13.07], [4.32, 1.89, 13.15], [5.91, 7.97, 13.2], [5.94, 0.55, 13.4], [1.3, 2.72, 13.68], [0.06, 4.94, 13.76], [8.06, 2.05, 14.12], [6.82, 4.27, 14.2], [2.18, 6.44, 14.48], [-0.29, 7.41, 14.68], [3.8, 5.1, 14.73], [0.62, 6.06, 14.81], [5.08, 3.41, 15.04], [5.98, 7.17, 15.19], [2.66, 0.85, 15.65], [2.97, 8.0, 15.72], [-0.36, 1.69, 16.18], [0.54, 5.44, 16.33], [5.0, 2.8, 16.56], [1.82, 3.75, 16.64], [5.91, 1.44, 16.69], [3.44, 2.42, 16.89], [-1.2, 4.59, 17.17], [6.31, 6.8, 17.25], [5.56, 3.92, 17.61], [4.32, 6.13, 17.69], [-0.32, 8.3, 17.97], [8.46, 0.89, 18.17], [1.3, 6.97, 18.21], [-1.88, 7.92, 18.3], [2.58, 5.27, 18.53], [5.98, 0.65, 18.67], [0.16, 2.72, 19.14], [2.97, 1.48, 19.2], [5.89, 3.55, 19.67], [-1.96, 7.31, 19.81], [2.5, 4.66, 20.04], [-0.68, 5.62, 20.13], [3.41, 3.31, 20.18], [0.94, 4.28, 20.37], [5.05, 6.45, 20.65], [6.31, 0.28, 20.73], [3.07, 5.78, 21.09], [1.82, 8.0, 21.17], [-0.32, 1.78, 21.45], [5.96, 2.75, 21.65], [1.3, 0.44, 21.7], [6.87, 1.4, 21.78], [0.08, 7.14, 22.01], [3.49, 2.51, 22.16], [6.41, 4.58, 22.63], [0.47, 3.34, 22.69], [3.39, 5.41, 23.15], [6.8, 0.78, 23.3], [0.0, 6.52, 23.53], [5.57, 7.48, 23.61], [0.91, 5.17, 23.66], [-1.56, 6.14, 23.86], [2.55, 8.31, 24.14], [3.81, 2.14, 24.22], [0.57, 7.64, 24.58], [1.82, 1.47, 24.66], [5.93, 3.64, 24.94], [3.46, 4.61, 25.14], [7.56, 2.31, 25.19], [4.38, 3.26, 25.27], [0.08, 0.61, 25.5], [0.99, 4.37, 25.65], [3.93, 6.37, 26.2], [6.8, 5.22, 26.1], [0.97, 7.27, 26.67], [4.26, 2.63, 26.76], [-2.48, 8.38, 27.01], [5.55, 0.89, 26.97], [-1.53, 7.04, 27.09], [4.72, 7.97, 27.35], [2.48, 1.72, 27.44], [1.46, 4.14, 27.77], [0.58, 1.04, 28.15], [-0.48, 3.44, 28.13], [3.48, 5.53, 28.8], [1.09, 6.63, 28.74], [5.16, 4.36, 28.26], [1.9, 5.24, 28.91], [6.46, 2.63, 28.65], [-1.23, 6.52, 29.12], [0.95, 7.93, 30.71], [4.76, 7.09, 29.64], [0.66, 0.76, 30.33], [1.57, 4.54, 30.39], [5.73, 1.84, 29.86], [2.8, 2.57, 30.04], [6.85, 0.81, 30.5], [4.39, 1.15, 29.29], [6.43, 4.74, 30.9], [5.25, 3.01, 30.96], [3.73, 6.32, 50.61], [2.09, 7.19, 49.78], [-0.16, 7.47, 50.07], [4.08, 0.86, 49.79], [1.96, 1.0, 49.64], [3.05, 7.29, 48.12], [1.16, 5.53, 49.12], [-0.8, 6.43, 48.36], [0.73, 0.17, 48.22], [2.61, 2.17, 48.08], [7.32, 0.0, 47.69], [5.48, 0.99, 46.87], [0.43, 7.8, 47.23], [1.64, 0.98, 46.36], [2.49, 5.52, 46.24], [4.41, 7.23, 45.94], [2.12, 7.7, 46.01], [3.37, 1.01, 45.3], [-1.65, 8.02, 45.09], [1.97, 4.49, 44.45], [0.96, 6.58, 44.31], [5.45, 0.04, 44.13], [4.44, 2.14, 43.98], [2.43, 2.8, 43.34], [3.04, 5.61, 43.14], [1.83, 7.36, 42.53], [-0.46, 7.75, 42.38], [3.95, 1.07, 42.19], [1.66, 1.45, 42.03], [3.58, 7.4, 41.43], [1.06, 6.02, 41.22], [-0.95, 6.68, 40.58], [0.54, 0.38, 40.44], [2.54, 2.23, 40.26], [7.15, 0.13, 40.11], [5.14, 0.79, 39.47], [0.12, 7.8, 39.26], [1.41, 1.16, 38.66], [2.25, 5.74, 38.51], [4.16, 7.45, 38.31], [1.87, 7.84, 38.16], [3.16, 1.2, 37.56], [-1.86, 8.22, 37.35], [1.74, 4.66, 36.71], [0.72, 6.79, 36.55], [5.24, 0.23, 36.4], [4.23, 2.34, 36.26], [5.35, 7.13, 35.64], [2.72, 5.74, 35.32], [1.56, 7.57, 34.77], [-0.69, 8.02, 34.64], [3.73, 1.29, 34.49], [1.42, 1.71, 34.19], [3.4, 7.62, 33.91], [0.84, 6.37, 33.26], [-1.38, 7.0, 32.91], [3.5, 4.77, 32.75], [2.36, 2.52, 32.53], [6.82, 0.33, 32.51], [4.77, 0.71, 32.13], [0.6, 2.13, 50.61], [7.71, 2.99, 49.78], [5.47, 3.28, 50.07], [-1.55, 5.05, 49.79], [5.08, 5.2, 49.64], [-0.07, 3.09, 48.12], [6.78, 1.33, 49.12], [4.82, 2.23, 48.36], [3.86, 4.36, 48.22], [5.73, 6.37, 48.08], [1.7, 4.19, 47.69], [-0.14, 5.19, 46.87], [6.05, 3.61, 47.23], [4.77, 5.17, 46.36], [8.12, 1.32, 46.24], [1.29, 3.04, 45.94], [-1.01, 3.5, 46.01], [6.5, 5.2, 45.3], [3.98, 3.83, 45.09], [7.59, 0.3, 44.45], [6.58, 2.39, 44.31], [-0.17, 4.24, 44.13], [-1.18, 6.33, 43.98], [5.56, 6.99, 43.34], [-0.09, 1.42, 43.14], [7.46, 3.17, 42.53], [5.17, 3.55, 42.38], [7.08, 5.26, 42.19], [4.78, 5.65, 42.03], [0.46, 3.2, 41.43], [6.69, 1.83, 41.22], [4.67, 2.49, 40.58], [3.66, 4.58, 40.44], [5.66, 6.43, 40.26], [1.52, 4.33, 40.11], [-0.48, 4.99, 39.47], [5.74, 3.61, 39.26], [4.54, 5.36, 38.66], [7.87, 1.55, 38.51], [1.03, 3.26, 38.31], [7.49, 3.65, 38.16], [6.29, 5.39, 37.56], [3.77, 4.02, 37.35], [7.37, 0.47, 36.69], [6.38, 2.58, 36.56], [-0.39, 4.43, 36.37], [-1.42, 6.54, 36.25], [2.18, 2.97, 35.62], [-0.36, 1.59, 35.28], [7.26, 3.39, 34.77], [5.01, 3.74, 34.64], [6.89, 5.5, 34.36], [4.51, 5.82, 34.25], [0.25, 3.53, 33.62], [6.56, 2.16, 33.32], [4.42, 2.58, 32.87], [0.4, 0.58, 32.58], [5.35, 6.77, 32.59], [1.55, 4.59, 32.43], [-0.79, 6.19, 31.18]], "largest_force_eV_per_A": 0.075}, "notes_on_the_results": {"warnings": ["HfZrO₄'s bare levels, and so the dipole, are those of its partly filled plane, and may be far from a real surface's. So may the line-up, where the crystals hardly bond.", "The joined cell has rearranged, moving an atom of Ag in Ag₄SiO₄ by 2.6 Å, and another search could end elsewhere.", "The crystals have begun to react or mix, and the values include that. These atoms have lost at least half of their shortest bonds to their own crystal, and are bonded to the other: 1 Ag of Ag₄SiO₄ (from O to O) and 1 O of HfZrO₄ (from Zr to Ag).", "The calculated cell of Ag₄SiO₄ differs in shape from its measured one by over 5%, so the fit and the strains may not be the real crystal's."]}, "run_times": ["structure search with the learned potential PET-MAD and D3 (246 atoms): 1,441 s on 16 vCPUs (AMD EPYC).", "r²SCAN+rVV10 potentials and edges of a bulk crystal in our DFT code, 2 runs (12 to 18 atoms): 6 to 8 s each on 16 vCPUs (AMD EPYC).", "HSE06 band edges of a bulk crystal in our DFT code, 2 runs (12 to 18 atoms): 9 to 10 s each on 16 vCPUs (AMD EPYC).", "r²SCAN+rVV10 relaxation of a slab in our DFT code, 5 runs (120 to 246 atoms): 81 to 1,589 s each on 16 vCPUs (AMD EPYC, Intel Xeon).", "r²SCAN+rVV10 single point of a slab in our DFT code, 2 runs (246 atoms): 397 to 1,005 s each on 60 vCPUs (AMD EPYC, Intel Xeon).", "r²SCAN+rVV10 single point of a slab in our DFT code, 3 runs (120 to 126 atoms): 137 to 385 s each on 16 vCPUs (AMD EPYC, Intel Xeon)."]}